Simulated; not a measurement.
{"formula": "Ba4SbP", "space_group": "P4/mmm", "property": "orbital make-up of the electronic states", "method": {"name": "r²SCAN+rVV10, with Löwdin's projections of the states", "program": "our DFT code", "known_error": "In our tests on 61 crystals, our DFT code and VASP agreed within 0.05 eV on a centre and 1 point on a share nine times in ten, but another choice of orbitals often changes a share by 10 to 60% of itself, and typically moves a centre by 0.1 eV, or by 0.3 for an early metal's d and 0.7 for a metal's p."}, "notes": ["Our DFT code projects the states on free atoms' orbitals, made orthogonal by Löwdin's method, and our own script averages over energy, so counts and shares are approximate.", "A shell's centre is the mean energy of the middle 80% of its filled states, over all its element's atoms, and its marks are the means around their 10% and 90% points. Its count includes its share of the bonds, so a formally empty shell has one too.", "Energies are from the Fermi level, and states are counted down to −17 eV. A shell may have gaps between its marks, so its centre is a mean and needn't be a level. Weight in a distant band can pull a mark far out, and the centre too.", "Densities of states are of both spins, and are converged to about 5%, except beside narrow peaks and in dips. Those at the Fermi level are averaged over about 0.1 eV, so beside a steep edge they take in its tail.", "The rest of the states lies in shells that aren't named, such as most elements' outer s, or in no orbital, as between the atoms. Most metals' empty p shells aren't projected on, so their neighbours' counts and shares take in part of that weight.", "The empty d shell of Ba is projected on for the shares, and not for the counts.", "The d shell of Ba is wide enough to take in part of the neighbours' states, so its weight at the Fermi level can be too high.", "These states are calculated without spin–orbit coupling, which would split Ba 5p and Sb 5p."], "structure": {"cell": {"a": 5.574, "c": 7.95}, "sites": [["Ba", "4i", 0, 0.5, 0.2715], ["Sb", "1a", 0, 0, 0], ["P", "1d", 0.5, 0.5, 0.5]], "relaxed_in": "r²SCAN+rVV10", "starting_structure": "a calculated one from the Alexandria database"}, "values": {"filled_shells": {"Ba 5p": {"electrons_per_atom": 6.0, "centre_eV": -14.62, "lower_mark_eV": -15.1, "upper_mark_eV": -14.2}, "Sb 5s": {"electrons_per_atom": 1.8, "centre_eV": -9.02, "lower_mark_eV": -9.4, "upper_mark_eV": -9.0}, "Sb 5p": {"electrons_per_atom": 4.9, "centre_eV": -2.27, "lower_mark_eV": -3.0, "upper_mark_eV": -1.9}, "P 3p": {"electrons_per_atom": 4.9, "centre_eV": -2.45, "lower_mark_eV": -3.0, "upper_mark_eV": -1.9}}, "states_at_the_fermi_level_per_eV_per_atom": 0.49, "mean_states_per_eV_per_atom_in_ranges_from_the_fermi_level": {"−1.5 to 0 eV": 0.22, "−0.3 to 0 eV": 0.59, "0 to 0.3 eV": 0.58, "0 to 1.5 eV": 0.95}, "shares_at_the_fermi_level_percent": {"Ba 5d": 82, "Sb 5p": 3, "P 3p": 2, "Sb 5s": 1, "the rest": 12}, "states_at_the_fermi_level_per_eV_per_atom_of_its_element": {"Ba 5d": 0.61, "Sb 5s": 0.021, "Sb 5p": 0.082, "P 3p": 0.073}}, "ground_state": {"method": "r²SCAN+rVV10", "program": "our DFT code", "energy_above_hull_meV_per_atom": 52, "magnetic_order": "none"}, "notes_on_the_results": {"notes": ["Within 1.5 eV of the Fermi level the density of states, per eV and atom and averaged over about 0.1 eV, is highest (1.62) at +1.20 eV. Unaveraged, it is under 0.002, as in a gap or a very light band, from about −1.68 to −0.68 eV."]}, "run_times": {"this_property": ["Our DFT code, r²SCAN+rVV10 single point with density of states, 2 runs (6 atoms, 245 k-points, 1,296-point k-mesh for the density of states): 15 to 16 s each on 16 vCPUs (AMD EPYC).", "Of these, the runs added for the analysis of the shells (methods run: r²SCAN+rVV10) used 4.3 vCPU-minutes.", "Of these, the runs added for the analysis of the Fermi level (methods run: r²SCAN+rVV10) used 4.0 vCPU-minutes.", "A calculation may also rest on runs that weren't added for it."]}}